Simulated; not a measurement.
{"film": "amorphous In–Ga–Zn oxide (In:Ga:Zn = 1:3:2)", "defect": "an oxygen vacancy", "method": "Plane-wave PAW DFT in VASP 6.6.1, with the potentials In_d, Ga_d_GW, Zn, O and H, at 450 eV, in a periodic amorphous cell of about 72 metal atoms, made self-consistent at the one k-point (¼, ¼, ¼). Each run begins with a rough one in PBEsol, which in a charged cell gives a BRMIX warning, as it starts from neutral atoms. Every run is a single point at a structure that r²SCAN relaxed in our DFT code, in a cell that a learned potential had quenched. A defect's structure is a minimum from a search about one site. It needn't be the lowest there, nor its charge the stable one. The cell has one defect for about 100 O, and a uniform background cancels any charge. Its O are matched to the perfect film's by the least movement, which also names any vacant site, and a distance from the defect is from the nearest of that site and its H. r²SCAN and LAK are meta-GGAs, and HSE06 is a screened hybrid. A shift is a core electron's binding energy, as XPS sees it, less its element's mean in the perfect cell. An initial-state shift has no hole, and is that of the depth of r²SCAN's 1s level, for the metals too. A shift with the hole comes from the cost in total energy of taking an electron from one atom's O 1s, In 3d, Ga 2p or Zn 2p shell and out of the cell, while the valence electrons relax, without spin, and the atoms and the other core electrons are held. That cost less the 1s level's depth is set against its mean over eight O, or two atoms of that metal, drawn at random from the perfect cell, and the difference is added to the initial-state shift. A defect's cell is aligned with the perfect one on the levels of the half of the atoms that lie furthest from the defect. The atoms described are any hydroxyl's O, the nearest metal to any H on metal and, where electrons are trapped, the nearby metal or pair of metals whose spheres gain most s electrons in r²SCAN. Beside an H, those must also match the metals that hold the electrons in our DFT code. If that leaves no O or no metal, the most changed one is added, which is that within 4 Å whose 1s level the defect moves most, up or down. In, Ga and Zn count as bonded to O within 2.65, 2.35 and 2.5 Å, and to H within 2.45, 2.2 and 2.25, and H to O within 1.3.", "film's_making": "The film is modelled by 8 cubic, periodic and stoichiometric cells of 168 atoms, with no surface and no hydrogen of their own. A learned potential cooled each from a melt, at 10 K/ps from 1,900 to 700 K, at no pressure. r²SCAN relaxed the cells to zero pressure, though a cube keeps a shear stress of about 1 GPa, and aged them: it put a vacancy (neutral, and +2) or a proton at each O, or a hydride beside each metal atom, relaxed, undid that and relaxed again, and kept any form that was over 0.04 eV lower with no O–O or metal–metal bond. A wider search can still find lower ones. A sputtered or ALD film isn't made so, and its structure may differ.", "known_errors": "An initial-state shift can have the wrong sign beside a defect: in our first 450 or so defects, r²SCAN's hole added 0.4 to 1.0 eV at a hydroxyl, and took 0.3 to 1.0 eV from a metal with trapped electrons, 0.2 ± 0.1 from a hydride's metal and 0.1 ± 0.2 from an O beside a vacancy. Beside a charged defect that was alone, with no free carriers, the shifts would be roughly 0.2 eV higher for each positive charge and lower for each negative one, which can be 100% of them, and that isn't added. The few drawn atoms leave the zero of the shifts with a hole unsure by about 0.04 eV, or 8% of a shift of 0.5 eV. In five defects' cells, a cutoff of 600 eV or four k-points moved r²SCAN's shifts by at most 0.01 eV, or 2% of their mean size. Between gases, such shifts were within about 5% of those of PySCF with all electrons, though each metal had only two or three gases. No larger cell was tried, and no second code has repeated a film.", "lab_check": "Against hydroxyls' measured O 1s shifts in eight crystalline hydroxides and oxyhydroxides, r²SCAN's were 14% (0.16 eV) off on average, mostly too small, which passes our bar of 25%. LAK's and HSE06's were 12% off. In amorphous InGaZnO₄, ZnGa₂O₄ and ZnAl₂O₄, seven separations of O 1s from a metal's line, less the same in that metal's own oxide, were 92% (0.23 eV) off in r²SCAN, which misses that bar, though the sources themselves scatter by 0.1 to 0.3 eV. The shifts of metal–metal bonds in GaSe and InSe had the right sign and were 33% too small, but are too few for a test. No shift at a vacancy or a hydride was checked.", "series": "XPS shifts: oxygen vacancies in amorphous In–Ga–Zn oxide (In:Ga:Zn = 1:3:2)", "cell": {"name": "cell 4, site 157", "atoms_with_no_defect": "In12 Ga36 Zn24 O96", "side_Å": 12.92, "film's_density_g/cm³": 5.48}, "charge": "0", "metals_about_the_vacant_site_in_the_perfect_film": "Ga3", "atoms_within_4_Å_of_the_defect_or_described_below,_by_their_numbers_in_this_cell,_xyz_in_Å": "the vacant site: 0.00 0.00 0.00; Ga 34: -0.62 0.90 -0.88; Ga 13: -0.31 -1.59 -0.35; Ga 45: 0.64 0.72 1.68; O 99: -0.80 1.66 0.82; O 157: 2.19 -0.27 1.26; O 119: -1.61 -2.36 0.75; O 94: 1.12 -2.75 0.09; O 111: 0.18 2.31 -1.87; O 164: -2.07 0.36 -2.11; O 153: -0.70 -2.09 -2.12; O 115: -0.32 -0.08 3.04; O 155: 1.76 2.24 1.84; Zn 49: 2.86 -1.92 0.44; Zn 57: -1.37 -1.79 2.65; Ga 31: -1.04 -0.79 -3.35; Zn 63: -2.06 2.80 1.89", "atoms": [{"line": "O 1s of atom 153", "is": "the most changed O within 4 Å", "neighbours_(and_how_many_O_each_metal_has)": "Ga at 1.82 Å (4 O), Zn at 1.87 Å (4 O), Ga at 1.88 Å (3 O)", "from_the_defect_Å": 3.06, "in_the_perfect_film": "Ga at 1.83 Å (4 O), Ga at 1.83 Å (5 O), Zn at 1.89 Å (4 O)", "moved_from_there_Å": 0.27, "initial-state_shift_in_r²SCAN_eV": -0.17, "of_which_the_change_from_the_perfect_film_eV": -0.37, "shift_with_the_hole_eV": {"r²SCAN": -0.19, "LAK": -0.21, "HSE06": -0.22}}, {"line": "Ga 2p of atom 34", "is": "a metal with a share of the trapped electrons", "neighbours": "O at 1.88, 1.90 and 1.98 Å; nearest metal Ga at 2.57 Å", "from_the_defect_Å": 1.41, "in_the_perfect_film": "O at 1.80, 1.87, 1.87 and 1.89 Å; nearest metal Ga at 3.05 Å", "moved_from_there_Å": 0.56, "s_electrons_gained_in_r²SCAN": 0.09, "initial-state_shift_in_r²SCAN_eV": 0.36, "of_which_the_change_from_the_perfect_film_eV": 0.27, "shift_with_the_hole_eV": {"r²SCAN": -0.1, "LAK": -0.1, "HSE06": -0.1}}, {"line": "Ga 2p of atom 13", "is": "a metal with a share of the trapped electrons", "neighbours": "O at 1.87, 1.88 and 1.90 Å; nearest metal Ga at 2.57 Å", "from_the_defect_Å": 1.66, "in_the_perfect_film": "O at 1.83, 1.83, 1.87 and 1.87 Å; nearest metal Ga at 3.00 Å", "moved_from_there_Å": 0.24, "s_electrons_gained_in_r²SCAN": 0.08, "initial-state_shift_in_r²SCAN_eV": -0.19, "of_which_the_change_from_the_perfect_film_eV": -0.14, "shift_with_the_hole_eV": {"r²SCAN": -0.65, "LAK": -0.67, "HSE06": -0.69}}], "other_atoms_within_4_Å": {"columns": "the atom (and its neighbours), its distance from the defect in Å, its initial-state shift in r²SCAN, and the change in that from the perfect film, in eV", "rows": ["Ga 45 (4 O) 1.94 0.22 0.08", "O 99 (Ga2Zn, was GaZn2) 2.02 -0.14 0.33", "O 157 (InGaZn) 2.54 -0.18 0.00", "O 119 (InGaZn) 2.96 -0.45 -0.29", "O 94 (Ga2Zn) 2.97 -0.12 -0.26", "O 111 (Ga2Zn) 2.98 0.08 -0.10", "O 164 (Ga3) 2.98 0.42 -0.14", "O 115 (Ga2Zn) 3.06 -0.04 -0.32", "O 155 (InGa2) 3.39 0.29 0.04", "Zn 49 (4 O) 3.48 -0.25 -0.01", "Zn 57 (4 O) 3.48 -0.18 -0.23", "Ga 31 (4 O, was 5 O) 3.59 -0.24 -0.09", "Zn 63 (4 O) 3.96 -0.33 -0.21"]}, "initial-state_shifts_in_r²SCAN_of_the_cell's_95_O": {"mean_change_from_the_perfect_film_of_the_9_within_4_Å_eV": -0.12, "greatest_eV": {"here": 0.9, "at_the_same_sites_in_the_perfect_film": 0.98}, "number_over_+0.8_eV": {"here": 1, "at_the_same_sites_in_the_perfect_film": 1}}, "mean_seconds_for_one_hole_on_16_vCPUs,_with_the_last_two_starting_from_r²SCAN's_orbitals": {"the start in PBEsol": 242, "r²SCAN": 381, "LAK": 409, "HSE06": 2603}, "run_times": ["r²SCAN ground state, with core levels and field gradients, in VASP, 2 runs (167 to 168 atoms): 634 to 820 s each on 16 vCPUs (AMD EPYC, Intel Xeon).", "single points with a core hole in r²SCAN, then LAK, then HSE06, in VASP, 3 runs (167 atoms): 3,160 to 4,149 s each on 16 vCPUs (AMD EPYC).", "LAK ground state, with core levels and field gradients, in VASP (167 atoms): 824 s on 16 vCPUs (Intel Xeon).", "HSE06 ground state, with core levels and field gradients, in VASP (167 atoms): 4,339 s on 16 vCPUs (AMD EPYC)."]}